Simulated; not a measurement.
{"property": "how strain changes a hop's barrier", "host": "polar orthorhombic HfO2", "formula": "HfO2", "defect": "F on a site of O paired with a vacancy of O", "symbol": "F_O–v_O", "method": "Plane-wave PAW DFT, in a supercell of 144 sites with one k-point away from Γ, Gaussian smearing of 0.01 eV and no symmetry, at 0 K and without vibrations, dispersion or spin–orbit coupling. The starts are the lowest form and the highest saddle of the lowest path for long-range travel that a search with elastic bands had found in r²SCAN, without strain and with an older build. That path keeps the vacancy within 4.3 Å of the guest. r²SCAN relaxed the atoms to 0.005 eV/Å without strain, and to 0.01 at each strain of the series. The saddle, to twice those forces, came from a minimum-mode search that tested its curvature and order once but not its ends, and was mostly followed by relaxations across that mode and our own Newton steps along it. HSE06 and PBEsol each moved the atoms again, without strain. Each method has its own lattice and elastic constants, and its cutoff's middle is 570 eV in r²SCAN, 510 eV in HSE06 and 510 eV in PBEsol. Each relaxed cell was searched for lower electronic states. A strained one starts from the unstrained structure and magnetic order, so another form may come lower under strain. Dipoles come from the stress less the perfect supercell's, averaged over the defect's own symmetry. Charged formation energies have Kumagai and Oba's correction, with r²SCAN's static permittivity and its slope in the strain. Their dipoles take the band edge's own slope, in place of the program's estimated offset. A barrier is a plain difference of energies.", "known_error": "This kind missed its check against measurements. The main methods missed five measured migration volumes, all small, by 93% of their mean size on average. Only one was in a host with a gap, germanium, where r²SCAN has the right sign but over twice the size. No saddle's anisotropy was checked. A migration volume can depend on the supercell's size, mostly in oxides and Ge. In r²SCAN a larger supercell changed 13 of 77 migration volumes by over 10% and 0.5 Å³, with a median of 19% among those. Ten of them were among the 32 in oxides, and two among the five in Ge.", "definitions": "Strain and stress are positive in tension. The conventional cell's a lies along x and its b in the plane of x and y, and tensors are listed as xx, yy, zz, yz, xz and xy. The elastic dipole is minus the formation energy's slope in the strain, with the atoms' chemical potentials fixed. The relaxation volume is that energy's slope in the pressure, where 1 Å³ is 6.24 meV/GPa. It's the crystal's change of volume at a fixed number of sites. An atom's listed neighbours are only its nearest, and may leave out bonds that are over about a tenth longer. So these volumes and the series leave out the new site that a vacancy's atom may take elsewhere, which its formation volume and enthalpy would include. A charged defect's values depend on where its electrons go, and have the Fermi level tied to the valence band's top unless they name the conduction band. Where a strain splits either edge, dipoles and slopes take its mean. The barrier is the saddle's energy over the lowest form's, which needn't lie beside it, and leaves out the defect's formation. The migration dipole is the saddle's less the mean over the lowest form's orientations, and a positive migration volume means that pressure raises the barrier. Under biaxial strain the crystal is a film on the named plane with a free face, and under uniaxial stress a bar along the named direction with free sides, both by linear elasticity.", "notes": ["The guest and the vacancy have formal charges of one sign, so the pair may not stay together.", "Another saddle on the path lay within 0.15 eV of this one, and could become the highest under strain.", "Another form lay within 0.15 eV of the lowest, and could fall below it under strain.", "At the charge +3: In the search this pair lay above its separated parts at every Fermi level, so it isn't bound, and would last only while they can't move.", "This charge needn't be the stable one at a given Fermi level.", "Without strain, one such path runs only along one line, or any equivalent one, and the search found none as low that spreads further."], "host_crystal": {"space_group": "Pca2_1", "a_b_c_Å": {"r²SCAN": [5.246, 5.03, 5.059], "HSE06": [5.245, 5.034, 5.061], "PBEsol": [5.228, 5.018, 5.042]}, "volume_per_atom_Å3": {"r²SCAN": 11.12, "HSE06": 11.14, "PBEsol": 11.02}, "bulk_modulus_GPa": {"r²SCAN": 223, "HSE06": 222, "PBEsol": 222}, "elastic_constants_in_r²SCAN_GPa": {"C11": 391, "C12": 149, "C13": 112, "C22": 419, "C23": 134, "C33": 411, "C44": 98, "C55": 94, "C66": 138}, "band_gap_eV": {"r²SCAN": 4.94, "HSE06": 6.09, "PBEsol": 4.34}, "gap_under_pressure_meV_per_GPa": {"r²SCAN": 11.1, "HSE06": 8.8, "PBEsol": 11.4}}, "lowest_form": {"charge": 3, "net_spin_μB": 0, "structure_in_r²SCAN": {"point_group_within_0.1_Å": "1", "in_words": "One F has 3 Hf at 2.14 to 2.32 Å and 1 O at 2.52 Å, and lies on a site of O, which in the perfect crystal has 3 neighbours at a mean 2.10 Å. A site of O, which in the perfect crystal has 3 neighbours at a mean 2.10 Å, is empty, with 3 Hf at 2.28 to 2.38 Å from its middle. The host's other largest moves are O by 0.40 Å.", "nearest_atoms_Å": ["F -0.59 0.01 -1.24", "Hf -1.55 1.80 -0.56", "O -0.09 -1.97 0.68", "Hf 1.30 -1.13 -0.73", "Hf 1.56 1.89 2.07", "Hf -1.20 -1.07 -3.21", "Hf -1.35 -1.06 2.04", "O 0.10 -2.34 -1.88"]}, "Bader_charges_and_volumes_in_r²SCAN": "F -0.81 e and 11.4 Å³; the perfect host's Hf +2.74 e and 9.8 Å³; the perfect host's O -1.37 e and 11.8 Å³", "elastic_dipole_eV": {"r²SCAN": [4.7, -1.4, 5.2, 4.3, -1.0, 0.8], "HSE06": [5.2, -1.3, 5.6, 4.3, -1.0, 0.9], "PBEsol": [4.4, -1.5, 4.7, 4.1, -1.1, 0.8]}, "relaxation_volume_Å3": {"r²SCAN": 2.2, "HSE06": 2.5, "PBEsol": 2.0}, "relaxation_volume_with_the_Fermi_level_at_the_conduction_band_Å3": {"r²SCAN": 7.6, "HSE06": 6.7, "PBEsol": 7.4}}, "saddle": {"charge": 3, "net_spin_μB": 0, "structure_in_r²SCAN": {"point_group_within_0.1_Å": "1", "in_words": "One F lies between the sites, with 1 Hf at 2.10 Å, 1 Hf at 2.35 Å, 2 O at 2.40 to 2.52 Å and 1 Hf at 2.52 Å. A site of O, which in the perfect crystal has 3 neighbours at a mean 2.10 Å, is empty, with 3 Hf at 2.23 to 2.39 Å from its middle. A site of O, which in the perfect crystal has 3 neighbours at a mean 2.10 Å, is empty, with 3 Hf at 2.24 to 2.31 Å from its middle. The host's other largest moves are O by 0.34 Å.", "nearest_atoms_Å": ["F 0.04 0.17 0.20", "Hf 1.37 -1.20 -0.70", "Hf -1.55 1.75 -0.50", "Hf 1.52 1.78 1.98", "Hf -1.28 -1.13 1.91", "Hf -1.24 -1.18 -3.36", "O -0.05 -2.32 0.63", "O -2.07 0.63 1.23", "O 2.92 0.48 1.07"]}, "Bader_charges_and_volumes_in_r²SCAN": "F -0.83 e and 12.5 Å³", "elastic_dipole_eV": {"r²SCAN": [4.3, 2.2, 8.1, 6.4, -1.2, -1.4], "HSE06": [4.7, 2.1, 8.3, 6.4, -1.2, -1.2], "PBEsol": [4.2, 2.0, 7.5, 6.2, -1.0, -1.5]}, "relaxation_volume_Å3": {"r²SCAN": 3.6, "HSE06": 3.8, "PBEsol": 3.4}, "relaxation_volume_with_the_Fermi_level_at_the_conduction_band_Å3": {"r²SCAN": 8.9, "HSE06": 8.0, "PBEsol": 8.9}}, "hop": {"largest_moves_between_its_ends": "F by (1.2, 0.1, 2.4) Å", "barrier_eV": {"r²SCAN": 0.61, "HSE06": 0.57, "PBEsol": 0.56}, "migration_dipole_eV": {"r²SCAN": [-0.4, 3.6, 2.8, 6.4, -1.2, -1.4], "HSE06": [-0.6, 3.5, 2.7, 6.4, -1.2, -1.2], "PBEsol": [-0.2, 3.5, 2.8, 6.2, -1.0, -1.5]}, "migration_volume_Å3": {"r²SCAN": 1.4, "HSE06": 1.2, "PBEsol": 1.4}, "slopes_of_the_barrier": {"meV_per_%_of_biaxial_strain": {"(0 0 1)": {"r²SCAN": -15, "HSE06": -14, "PBEsol": -15}}, "meV_per_%_of_strain_under_uniaxial_stress": {"[1 0 0]": {"r²SCAN": 20, "HSE06": 20, "PBEsol": 18}}}, "classical_rates_with_an_assumed_prefactor_of_1e13_per_s": {"at_400_°C": {"log10_of_hops_per_s": {"r²SCAN": 8.5, "HSE06": 8.7, "PBEsol": 8.8}, "factor_at_1_GPa_of_pressure": {"r²SCAN": 0.86, "HSE06": 0.88, "PBEsol": 0.86}, "range_of_the_methods_in_decades": 0.3}}}, "agreement_of_the_methods": "Each of the defect's volumes and slopes has 3 methods. Of the 7 that aren't close to zero, they agree on every sign, and their range is a median 11% of the largest size.", "series_in_r²SCAN": {"hydrostatic_pressure": {"volume_change_%": [-1.5, 0.0, 1.5], "pressure_GPa": [3.49, 0.0, -3.19], "lowest_form": {"mean_distance_from_F_to_its_3_nearest_Hf_Å": [2.232, 2.244, 2.256], "mean_distance_from_an_empty_site_of_O_to_its_neighbours_Å": [2.32, 2.336, 2.354]}, "saddle": {"mean_distance_from_F_to_its_2_nearest_Hf_Å": [2.217, 2.229, 2.24], "mean_distance_from_an_empty_site_of_O_to_its_neighbours_Å": [2.282, 2.298, 2.314]}, "barrier_eV": [0.637, 0.608, 0.58]}, "biaxial_strain_on_(0 0 1)": {"strain_%": [-2.0, -1.0, 0.0, 1.0, 2.0], "stress_GPa": [-10.48, -5.03, 0.0, 4.53, 8.4], "volume_change_per_unit_strain": 1.4, "lowest_form": {"mean_distance_from_F_to_its_3_nearest_Hf_Å": [2.223, 2.233, 2.244, 2.255, 2.267], "mean_distance_from_an_empty_site_of_O_to_its_neighbours_Å": [2.298, 2.317, 2.336, 2.355, 2.373]}, "saddle": {"mean_distance_from_F_to_its_2_nearest_Hf_Å": [2.21, 2.213, 2.229, 2.244, 2.247], "mean_distance_from_an_empty_site_of_O_to_its_neighbours_Å": [2.266, 2.281, 2.298, 2.316, 2.333]}, "barrier_eV": [0.648, 0.625, 0.608, 0.595, 0.586]}, "uniaxial_stress_along_[1 0 0]": {"strain_%": [-1.0, 0.0, 1.0], "stress_GPa": [-3.38, 0.0, 3.15], "volume_change_per_unit_strain": 0.52, "lowest_form": {"mean_distance_from_F_to_its_3_nearest_Hf_Å": [2.241, 2.244, 2.247], "mean_distance_from_an_empty_site_of_O_to_its_neighbours_Å": [2.327, 2.336, 2.344]}, "saddle": {"mean_distance_from_F_to_its_2_nearest_Hf_Å": [2.221, 2.229, 2.236], "mean_distance_from_an_empty_site_of_O_to_its_neighbours_Å": [2.291, 2.298, 2.305]}, "barrier_eV": [0.589, 0.608, 0.628]}}, "run_times": ["r²SCAN relaxation and search for lower states of the perfect supercell, in the DFT code (144 atoms): 171 s on 16 vCPUs (AMD EPYC).", "r²SCAN relaxation and search for lower states, in the DFT code (143 atoms): 225 s on 16 vCPUs (AMD EPYC).", "r²SCAN relaxations and searches for lower states under strain of the perfect supercell, in the DFT code, 3 runs (144 atoms): 252 to 462 s each on 16 vCPUs (AMD EPYC).", "r²SCAN relaxations and searches for lower states under strain, in the DFT code (143 atoms): 1,546 s on 16 vCPUs (AMD EPYC).", "r²SCAN saddle search and search for lower states, in the DFT code (143 atoms): 788 s on 16 vCPUs (AMD EPYC).", "r²SCAN saddle searches and searches for lower states under strain, in the DFT code (143 atoms): 1,655 s on 16 vCPUs (AMD EPYC).", "HSE06 relaxation and search for lower states of the perfect supercell, in the DFT code (144 atoms): 43 s on one H200.", "HSE06 relaxation and search for lower states, in the DFT code (143 atoms): 44 s on one H200.", "HSE06 saddle search and search for lower states, in the DFT code (143 atoms): 54 s on one H200.", "PBEsol relaxation and search for lower states of the perfect supercell, in the DFT code (144 atoms): 105 s on 8 vCPUs (AMD EPYC).", "PBEsol relaxation and search for lower states, in the DFT code (143 atoms): 173 s on 8 vCPUs (AMD EPYC).", "PBEsol saddle search and search for lower states, in the DFT code (143 atoms): 175 s on 8 vCPUs (AMD EPYC)."]}